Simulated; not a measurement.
{"formula": "Fe2MnSi", "space_group": "Fm-3m", "property": "a calculation that gave no result", "of": {"calculation": "the phonons' Boltzmann equation", "settings": {"functional": "r2SCAN", "temperature": 300, "grain": 100}}, "method": {"name": "the phonons' Boltzmann equation, for the crystal as relaxed in r²SCAN", "program": "dft"}, "notes": ["Those differ slightly, which adds to the error of any difference between the runs, and can by itself fail a check.", "The remaining notes are on the crystal's structure and ground state.", "A real form can lie above another if it is made at high pressure or temperature. DFT can also misrank two forms, as r²SCAN puts rutile above anatase, and hcp Co above bcc.", "r²SCAN puts the magnetic metals Cr, Fe and Co too low in energy beside many of their compounds, so one that has been made can seem unstable, most of all where that element is among its competing phases.", "r²SCAN can give a metal moments that are too large, or that the real one lacks, and can choose the wrong order."], "caution": "The crystal's structure or ground state is in some doubt; see the notes after the results.", "structure": {"cell": {"a": 5.57}, "sites": [["Fe", "8c", 0.25, 0.25, 0.25], ["Mn", "4a", 0, 0, 0], ["Si", "4b", 0.5, 0.5, 0.5]], "relaxed_in": "r²SCAN", "starting_structure": "a calculated one from the Materials Project"}, "ground_state": {"method": "r²SCAN", "program": "dft", "energy_above_hull_meV_per_atom": 85, "magnetic_order": "antiferromagnetic"}, "notes_on_the_results": {"notes": ["The conductivity isn't settled, since in 7 of the 27 pairs of displaced supercells the electrons settled with other magnetic moments than the crystal's at rest. The supercells have other k-points and another smearing than the ground state, which can change a metal's moments too.", "The remaining notes are on the crystal's structure and ground state.", "Another structure of this formula, one built by analogy with a form of Fe₂CoSi, in space group F-43m, lies 6 meV per atom below the crystal.", "In its magnetic order, a distortion strains the crystal by up to 0.4% and shifts atoms by up to 0.03 Å, which is averaged out in the structure that is given."]}, "run_times": {"this_calculation": ["Drawing of randomly displaced supercells: 1 s on 4 vCPUs (AMD EPYC).", "r²SCAN single point, 53 runs (spin-polarised): from 99 s (24 atoms, 84 k-points) to 11 min (40 atoms, 90 k-points) on 16 vCPUs, summing to 4.1 h.", "r²SCAN single point, 4 runs (32 atoms, 4×4×4 k-mesh, spin-polarised): 5.1 to 6.1 min each on 32 vCPUs (AMD EPYC), summing to 23 min.", "r²SCAN single point, with its SCF unconverged, 4 runs (32 atoms, 4×4×4 k-mesh, spin-polarised): 8.6 to 12 min each on 16 vCPUs (AMD EPYC), summing to 41 min.", "r²SCAN single point (32 atoms, 4×4×4 k-mesh, spin-polarised): 75 s on 16 vCPUs (AMD EPYC).", "Together these used 90 vCPU-hours."]}}